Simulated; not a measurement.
{"formula": "Ti4TaAl3", "space_group": "P4/mmm", "property": "Bader charges", "method": {"name": "r²SCAN, with Bader's analysis of the density", "program": "our DFT code", "known_error": "In our tests on over 100 crystals, our DFT code's and VASP's mean charges of an element differed by 0.01 e in the median, and by about 0.3 e at most, in perchlorates, where our DFT code's match a calculation with all the electrons."}, "notes": ["Sites are numbered by element in the order of the structure's list, and are given only where an element's atoms differ by 0.05 e or more.", "A Bader charge is not an oxidation state: in a salt it's usually smaller, and in an alloy it also counts how the atoms share the space.", "Our own script averages the atoms' charges, and gives any maximum of the density on a bond between two like atoms of a non-metal or metalloid to those atoms.", "Electrons between the atoms, as in an electride, count as an atom's unless the density has a maximum there.", "The values leave out spin–orbit coupling."], "caution": "The crystal's structure or ground state is in some doubt; see the notes after the results.", "structure": {"cell": {"a": 4.09, "c": 7.848}, "sites": [["Ti", "4i", 0, 0.5, 0.252], ["Ta", "1a", 0, 0, 0], ["Al", "1b", 0, 0, 0.5], ["Al", "1c", 0.5, 0.5, 0], ["Al", "1d", 0.5, 0.5, 0.5]], "relaxed_in": "r²SCAN", "starting_structure": "a calculated one from the Alexandria database"}, "values": {"mean_charges_e": {"Ti": 0.83, "Ta": -1.19, "Al": -0.71}, "charges_of_unlike_sites_e": {"Al1": -0.75, "Al2": -0.44, "Al3": -0.94}, "mean_basin_volumes_Å3": {"Ti": 12.6, "Ta": 24.4, "Al": 18.8}}, "ground_state": {"method": "r²SCAN", "program": "our DFT code", "energy_above_hull_meV_per_atom": 34, "magnetic_order": "antiferromagnetic", "kind_of_order_is_decided_in_this_method": false}, "notes_on_the_results": {"notes": ["The remaining notes are on the crystal's structure and ground state.", "The magnetic order is undecided, since the lowest states are too close to rank with confidence. Only some starts reach its moments, and DFT often gives such a metal moments that the real one lacks, so this one's may not be real."]}, "run_times": {"this_property": ["Our DFT code, r²SCAN single point with Bader charges (8 atoms, 648 k-points, spin-polarised): 2.4 min on 4 vCPUs (AMD EPYC)."]}}